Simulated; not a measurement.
{"material": "amorphous SiO₂/largely crystalline HfO₂ with an oxide layer of 50% La and 50% Lu, at 10.9×10¹⁴ cations/cm²", "family": "thinner and thicker dipole layers between amorphous silica and largely crystalline hafnia", "design": {"dopant": "La", "codopant": "Lu", "share": 50, "cations": 12}, "added_cations_1e14_per_cm2": {"La": 5.44, "Lu": 5.44}, "method": "Learned potentials made this structure. NEP89 quenched the two films, and PET-MAD relaxed them, and then, with every mass set to 25 u, melted the middle of the stack at 5000 K, held it at 3200 K for 4.5 ps, cooled it to 1400 K in 9 ps and then to 100 K, and relaxed it. r²SCAN at 500 eV (PAW, Γ point, dipole correction) then relaxed it for up to 12 steps, towards 0.12 eV/Å. Atoms tagged 0 stayed where the potentials put them, and those tagged 2 moved as one body. The undoped stacks' and crystalline oxides' values were calculated beforehand in the DFT code, with the same PAW files. A threshold shift is the vacuum step of a blank, which is the same stack with a layer of HfO₂, less this stack's. The blank's layer has as many cations as this one. What HSE06 adds to the blank is taken from a blank with eight. No cell was tested for whether bonds still join the silica to the hafnia.", "check_against_measurements": "At this dose the method failed its check. With La, Al and Y, mean shifts from the blank were 0.37 V off, where predicting no shift gives 0.29, though the three came out in the measured order. From the stack with no layer, which wasn't the check's zero, they were 0.20 V off. The measured values were interpolated or scaled from other doses, and the other elements and quantities are unchecked at this one. Measured with La alone, in other stacks: −55 mV for each 10¹⁴/cm² (Suarez-Segovia et al., IEEE Electron Device Letters), and −0.35 V from a cap of unknown dose (Sato et al., VLSI Symposium 2008). No measured shift was compared for Lu.", "limits": "There is no silicon channel, gate metal or fixed charge, and the layer was put at the interface by hand. The potentials have no explicit long-range electrostatics. PET-MAD's energies favour large dipoles more than r²SCAN's do, so it probably exaggerates differences between layers. The slab's free faces can set its gap. The melt's height is fixed by an assumed volume for each oxide, which the added thickness mostly repeats.", "note": "This is one small glass. Its step scatters from glass to glass by 0.6 to 1.2 V, depending on the layer, so only the mean of many is a prediction. A state's shares are as the DFT code divides it among the atoms, and another division would give other shares.", "zero_of_the_shifts": "The blank only adds HfO₂ to HfO₂, which should shift nothing, yet its vacuum step lies 0.41 ± 0.05 V from that of the stack with no layer, for an unknown cause. So the zero of these shifts is unsure by about that much, and those from the blank were mostly more negative than the measured ones.", "threshold_shift_of_all_cells_V": {"mean": -0.626, "standard_error": 0.07, "cells": 127, "mean_from_the_stack_with_no_layer": -0.213}, "r2SCAN": {"vacuum_step_hafnia_less_silica_eV": -1.379, "slab_gap_eV": 4.138, "highest_filled_state_shares": {"Si": 0.0, "O": 0.87, "Hf": 0.02, "Lu": 0.06, "La": 0.05}, "lowest_empty_state_shares": {"Si": 0.03, "O": 0.46, "Hf": 0.06, "Lu": 0.15, "La": 0.3}, "threshold_shift_V": -0.124, "largest_force_left_eV_per_angstrom": 0.1, "dopants": {"La": {"effective_coordination_number": 5.1, "oxygen_bond_angstrom": 2.415, "share_of_its_oxygens_on_Si": 0.36, "share_of_its_oxygens_on_Hf": 0.52}, "Lu": {"effective_coordination_number": 5.27, "oxygen_bond_angstrom": 2.198, "share_of_its_oxygens_on_Si": 0.71, "share_of_its_oxygens_on_Hf": 0.17}}, "Si_O_Si_bridges": 37, "oxygens_on_one_Si": 22, "O_O_bonds": 0}, "structure_from_the_learned_potentials": {"cell_angstrom": [10.5, 10.5, 31.0], "elements": "Si O O Si O O Si O O O O O O O O O O O Si Si O Si O O O O Si Si O O Si O O Si Si O Si O Si Si O O O O Si Si O O O O O O O Si Si O O O Si Si Si O O Si O O O Si O O O Si O O O O Hf O O O O Hf O O O O Hf O O O O O O Hf O Hf O O Hf O O O O Hf Hf Hf Hf Hf O Hf Hf Hf Hf O Hf Hf Hf O Hf O O O O Hf O Hf O O O O O O O O O O Hf O O Hf O Hf O O O Lu O O O O O O O La La La O O La Lu O O La Lu Lu O O Lu O O La O Lu O", "tags": "001001101000110110010000100110111011001001111000011011011100100101110101111211211112112222121222212212221121211121221122111221112212122211222112111111111111111111111111111111", "positions_angstrom": [[9.808, 4.388, 6.243], [6.827, 3.411, 8.037], [0.308, 8.854, 10.582], [0.954, 9.727, 6.69], [6.502, 7.398, 5.694], [3.179, 4.637, 10.999], [2.922, 4.47, 9.428], [2.878, 5.903, 8.599], [8.05, 7.563, 10.076], [0.759, 0.532, 5.705], [5.803, 4.938, 6.246], [9.678, 7.114, 7.698], [5.145, 7.129, 10.028], [4.592, 1.876, 14.229], [9.866, 4.404, 7.858], [2.753, 8.111, 9.479], [4.428, 0.431, 19.73], [4.779, 7.23, 7.531], [6.358, 0.833, 6.678], [0.855, 9.578, 17.305], [8.28, 4.0, 5.849], [10.03, 7.358, 6.135], [0.396, 3.266, 5.75], [7.738, 0.859, 7.577], [6.608, 4.315, 10.441], [0.888, 8.255, 6.009], [6.811, 3.658, 6.44], [10.163, 10.312, 11.056], [2.713, 9.458, 11.517], [4.859, 0.7, 7.394], [10.379, 4.392, 9.385], [3.94, 6.148, 16.588], [8.333, 9.455, 15.653], [3.263, 0.778, 7.829], [5.837, 3.336, 9.331], [6.262, 9.504, 10.463], [3.914, 7.117, 8.875], [10.159, 9.804, 7.712], [8.004, 3.961, 11.271], [6.037, 6.415, 6.89], [4.265, 3.652, 8.856], [2.641, 4.874, 14.792], [5.888, 1.881, 9.97], [1.424, 3.793, 9.295], [6.425, 7.948, 10.671], [0.844, 1.93, 6.555], [7.196, 6.24, 8.048], [6.655, 10.052, 5.697], [10.175, 5.834, 5.568], [3.608, 1.183, 12.074], [10.365, 5.839, 10.071], [2.39, 1.992, 7.118], [0.977, 0.805, 11.185], [4.546, 0.512, 13.337], [7.415, 8.677, 6.092], [1.398, 0.606, 16.978], [9.264, 3.523, 10.283], [3.062, 0.815, 9.467], [9.21, 0.554, 8.224], [8.287, 7.394, 8.466], [2.603, 0.475, 10.978], [6.299, 2.237, 5.834], [8.869, 8.301, 5.447], [1.885, 8.231, 10.857], [10.222, 1.77, 7.755], [8.492, 6.913, 16.574], [9.003, 7.571, 14.053], [9.235, 8.038, 15.67], [7.6, 8.695, 7.734], [9.141, 0.423, 9.85], [2.43, 9.941, 7.358], [3.443, 4.616, 16.199], [6.277, 0.356, 21.759], [9.967, 8.049, 21.344], [6.784, 1.71, 16.347], [6.299, 9.109, 25.542], [6.357, 4.413, 20.062], [0.904, 5.617, 19.921], [2.801, 9.111, 25.543], [6.278, 2.899, 21.582], [1.033, 10.441, 20.148], [9.613, 9.647, 20.18], [6.339, 5.6, 21.845], [4.546, 6.706, 23.539], [4.708, 5.718, 19.889], [6.294, 9.773, 17.995], [4.544, 2.708, 25.115], [9.798, 6.67, 25.5], [1.048, 9.43, 23.73], [2.798, 3.856, 25.553], [2.424, 3.713, 17.219], [6.295, 1.415, 25.486], [4.864, 2.974, 19.445], [2.798, 0.046, 24.01], [1.04, 1.46, 23.53], [6.3, 0.046, 24.013], [4.544, 1.455, 23.53], [6.076, 7.614, 14.965], [9.799, 0.05, 24.016], [9.799, 9.113, 25.548], [9.789, 5.551, 21.934], [4.549, 9.428, 23.724], [8.048, 1.459, 23.534], [4.55, 7.962, 25.12], [1.108, 1.568, 21.394], [8.025, 1.815, 21.368], [1.045, 2.708, 25.12], [0.7, 2.507, 17.574], [6.293, 3.857, 25.543], [1.063, 6.752, 21.517], [8.033, 6.997, 21.431], [9.76, 4.34, 20.114], [8.051, 7.962, 25.121], [4.641, 8.347, 19.721], [6.296, 5.296, 24.019], [2.796, 5.297, 24.026], [4.56, 6.982, 21.405], [8.162, 5.642, 19.972], [1.048, 7.964, 25.125], [9.796, 1.417, 25.491], [2.829, 5.614, 21.904], [0.976, 2.546, 19.524], [6.455, 5.058, 18.071], [9.798, 5.3, 24.027], [8.051, 6.708, 23.538], [2.896, 9.544, 19.966], [9.668, 0.332, 21.861], [8.036, 0.474, 19.778], [8.049, 4.182, 23.733], [8.052, 9.431, 23.728], [2.89, 0.268, 21.843], [2.798, 6.669, 25.496], [7.945, 8.397, 19.845], [2.794, 1.415, 25.481], [1.047, 4.183, 23.738], [6.301, 6.666, 25.491], [6.262, 9.588, 20.083], [10.18, 4.233, 18.074], [4.543, 4.179, 23.728], [8.046, 2.71, 25.12], [9.795, 3.859, 25.552], [4.559, 1.737, 21.348], [4.711, 3.615, 16.141], [1.044, 6.711, 23.542], [2.804, 2.764, 21.397], [7.274, 9.073, 13.791], [7.499, 4.245, 14.81], [9.437, 1.991, 16.888], [6.268, 8.124, 21.649], [6.73, 7.635, 12.239], [9.043, 10.094, 12.19], [8.032, 3.15, 19.69], [0.289, 8.557, 16.078], [2.849, 4.372, 19.674], [3.552, 3.816, 12.964], [4.762, 1.71, 17.405], [4.993, 5.505, 13.399], [4.132, 9.632, 13.991], [6.049, 7.211, 17.449], [9.784, 6.941, 11.674], [6.219, 0.4, 13.044], [9.937, 9.74, 18.148], [8.192, 4.153, 16.989], [7.183, 0.767, 11.057], [6.688, 2.419, 14.336], [1.536, 7.129, 11.963], [2.631, 8.047, 21.25], [8.116, 0.303, 17.351], [2.046, 8.917, 18.202], [7.624, 2.696, 12.257], [3.795, 7.229, 14.327], [8.421, 5.288, 12.132], [7.025, 5.969, 13.745], [9.863, 2.827, 21.512]]}, "structure_after_r2SCAN": {"cell_angstrom": [10.5, 10.5, 31.0], "elements": "Si O O Si O O Si O O O O O O O O O O O Si Si O Si O O O O Si Si O O Si O O Si Si O Si O Si Si O O O O Si Si O O O O O O O Si Si O O O Si Si Si O O Si O O O Si O O O Si O O O O Hf O O O O Hf O O O O Hf O O O O O O Hf O Hf O O Hf O O O O Hf Hf Hf Hf Hf O Hf Hf Hf Hf O Hf Hf Hf O Hf O O O O Hf O Hf O O O O O O O O O O Hf O O Hf O Hf O O O Lu O O O O O O O La La La O O La Lu O O La Lu Lu O O Lu O O La O Lu O", "tags": "001001101000110110010000100110111011001001111000011011011100100101110101111211211112112222121222212212221121211121221122111221112212122211222112111111111111111111111111111111", "positions_angstrom": [[9.808, 4.388, 6.243], [6.827, 3.411, 8.037], [0.344, 8.931, 10.593], [0.954, 9.727, 6.69], [6.502, 7.398, 5.694], [3.132, 4.661, 10.968], [2.911, 4.462, 9.398], [2.878, 5.903, 8.599], [8.075, 7.586, 10.063], [0.759, 0.532, 5.705], [5.803, 4.938, 6.246], [9.678, 7.114, 7.698], [5.146, 7.183, 10.036], [4.605, 1.754, 14.366], [9.866, 4.404, 7.858], [2.759, 8.141, 9.427], [4.869, 0.66, 19.328], [4.779, 7.23, 7.531], [6.358, 0.833, 6.678], [1.314, 9.725, 16.901], [8.28, 4.0, 5.849], [10.03, 7.358, 6.135], [0.396, 3.266, 5.75], [7.738, 0.859, 7.577], [6.603, 4.384, 10.377], [0.888, 8.255, 6.009], [6.811, 3.658, 6.44], [10.202, 10.395, 11.055], [2.776, 9.518, 11.462], [4.859, 0.7, 7.394], [10.416, 4.391, 9.365], [4.256, 6.179, 16.4], [8.751, 9.568, 15.401], [3.263, 0.778, 7.829], [5.831, 3.37, 9.318], [6.319, 9.57, 10.311], [3.914, 7.117, 8.875], [10.159, 9.804, 7.712], [8.011, 4.035, 11.189], [6.037, 6.415, 6.89], [4.265, 3.652, 8.856], [2.893, 4.928, 14.593], [5.84, 1.936, 9.993], [1.439, 3.751, 9.244], [6.45, 8.028, 10.619], [0.844, 1.93, 6.555], [7.196, 6.24, 8.048], [6.655, 10.052, 5.697], [10.175, 5.834, 5.568], [3.651, 1.231, 12.091], [10.475, 5.838, 10.032], [2.39, 1.992, 7.118], [1.019, 0.871, 11.192], [4.58, 0.507, 13.347], [7.415, 8.677, 6.092], [1.852, 0.741, 16.548], [9.274, 3.545, 10.241], [3.083, 0.866, 9.463], [9.21, 0.554, 8.224], [8.287, 7.394, 8.466], [2.645, 0.544, 10.98], [6.299, 2.237, 5.834], [8.869, 8.301, 5.447], [1.936, 8.302, 10.818], [10.222, 1.77, 7.755], [8.961, 7.022, 16.286], [9.298, 7.684, 13.777], [9.644, 8.162, 15.368], [7.6, 8.695, 7.734], [9.169, 0.459, 9.845], [2.43, 9.941, 7.358], [3.891, 4.68, 15.868], [6.767, 0.602, 21.352], [10.473, 8.277, 20.913], [7.148, 1.85, 16.073], [6.806, 9.371, 25.124], [6.861, 4.616, 19.659], [1.415, 5.857, 19.519], [3.308, 9.374, 25.126], [6.798, 3.134, 21.196], [1.519, 10.661, 19.738], [10.101, 9.877, 19.781], [6.854, 5.834, 21.427], [5.053, 6.968, 23.122], [5.241, 5.976, 19.458], [6.701, 10.021, 17.646], [5.051, 2.97, 24.698], [10.304, 6.932, 25.083], [1.554, 9.693, 23.313], [3.304, 4.119, 25.135], [3.091, 3.641, 16.916], [6.802, 1.678, 25.069], [5.346, 3.189, 19.105], [3.305, 0.308, 23.592], [1.547, 1.722, 23.113], [6.806, 0.309, 23.596], [5.05, 1.718, 23.112], [6.325, 7.77, 14.87], [10.306, 0.312, 23.599], [10.306, 9.376, 25.13], [10.288, 5.79, 21.512], [5.056, 9.691, 23.307], [8.555, 1.722, 23.116], [5.056, 8.224, 24.702], [1.616, 1.799, 20.986], [8.541, 2.059, 20.959], [1.552, 2.97, 24.703], [1.188, 2.638, 17.201], [6.799, 4.119, 25.126], [1.564, 6.994, 21.105], [8.534, 7.216, 21.0], [10.285, 4.575, 19.71], [8.557, 8.225, 24.703], [5.119, 8.574, 19.332], [6.803, 5.559, 23.602], [3.303, 5.56, 23.608], [5.049, 7.215, 20.996], [8.677, 5.875, 19.522], [1.555, 8.226, 24.708], [10.303, 1.68, 25.073], [3.343, 5.86, 21.48], [1.487, 2.733, 19.137], [6.904, 5.172, 17.67], [10.305, 5.562, 23.609], [8.558, 6.97, 23.121], [3.36, 9.764, 19.567], [10.166, 0.577, 21.449], [8.527, 0.706, 19.366], [8.555, 4.444, 23.316], [8.559, 9.693, 23.31], [3.382, 0.51, 21.432], [3.305, 6.931, 25.079], [8.423, 8.632, 19.456], [3.3, 1.677, 25.064], [1.554, 4.446, 23.321], [6.808, 6.929, 25.073], [6.748, 9.82, 19.708], [10.817, 4.435, 17.667], [5.05, 4.442, 23.31], [8.553, 2.973, 24.703], [10.302, 4.121, 25.135], [5.052, 1.992, 20.942], [5.219, 3.82, 15.522], [1.551, 6.973, 23.125], [3.298, 3.014, 21.002], [7.506, 9.253, 13.664], [7.879, 4.394, 14.574], [9.888, 2.179, 16.61], [6.756, 8.352, 21.248], [6.762, 7.807, 12.195], [9.074, 10.235, 12.19], [8.56, 3.386, 19.296], [0.728, 8.671, 15.703], [3.352, 4.609, 19.254], [3.831, 3.831, 12.814], [5.108, 1.776, 17.071], [5.228, 5.59, 13.226], [4.112, 9.604, 13.896], [6.362, 7.346, 17.228], [9.902, 6.98, 11.625], [6.22, 0.437, 12.968], [10.413, 9.905, 17.758], [8.765, 4.431, 16.646], [7.186, 0.828, 11.015], [6.711, 2.729, 14.254], [1.635, 7.193, 11.919], [3.12, 8.289, 20.859], [8.554, 0.502, 17.015], [2.524, 9.091, 17.803], [7.605, 2.784, 12.168], [3.959, 7.309, 14.125], [8.455, 5.382, 11.985], [7.21, 6.127, 13.648], [10.376, 3.076, 21.117]]}, "run_times": ["melt and quench of 2 cells with the learned potential PET-MAD, 64 runs (174 atoms): 2,757 to 5,370 s each on 4 vCPUs (AMD EPYC, Intel Xeon).", "r²SCAN relaxation, 128 runs (174 atoms): 119 to 1,285 s each on 16 vCPUs (AMD EPYC, Intel Xeon).", "HSE06 single point, 3 runs (174 atoms): 583 to 1,109 s each on 16 vCPUs (AMD EPYC, Intel Xeon)."]}